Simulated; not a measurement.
{"material": "monolayer Bi₂Te₃ on Ag(110)", "family": "contacts to monolayer semiconductors", "design": {"channel": "Bi2Te3", "contact": "Ag", "face": "(110)"}, "system": "monolayer Bi₂Te₃ on Ag(110)", "channel": "Bi₂Te₃", "contact": "Ag", "contact_structure": "fcc", "contact_face": "(110)", "method": "One unstrained sheet on a slab of the contact, relaxed in r²SCAN+rVV10 by our DFT code, with 0.1 eV of Gaussian smearing, from a structure that the learned potential PET-MAD had chosen and relaxed. The Fermi level and the electrostatic potential are from r²SCAN+rVV10 single points in our DFT code. The work of separation is from r²SCAN+rVV10 single points on the whole and its two parts, in our DFT code. The free sheet's HSE06 band edges, from our DFT code, with spin–orbit shifts from HSE06 runs with and without the coupling in our DFT code, are placed by the electrostatic potential at the sheet's innermost atoms. The values are the cells' weighted mean. The sheet can shift the work function even of this contact's underside, so that is taken from a single point on each bare slab, with the contact's atoms left in place, in r²SCAN+rVV10 in our DFT code. The change in the vacuum level is counted from that bare underside too, so it includes any change that the sheet makes by moving the contact's top atoms. The check against measurements used spin–orbit shifts from r²SCAN+rVV10 in VASP, and wasn't repeated with the shifts that are used here.", "check_against_measurements": {"summary": "Against published spectra of 18 monolayers on clean conductors (such as those of Bruix et al.), hole barriers were 0.20 eV off (root mean square, and 0.64 at worst), and the change from one channel to another 0.13 eV off, while three monolayer transistors' electron barriers (Xing et al. and Liu et al.) were 0.16 to 0.63 eV under the calculated ones. The change from one contact to another is much less sure: in those spectra it was 0.23 eV off, no better than predicting no change (0.20), and in devices, mostly of thicker flakes that were calculated as one sheet, it was 0.34 eV off against 0.42, a gain that rests on one laboratory's series, with only 5 of 14 large calculated changes measured at half their size or more. One more measured contact gave no result, as its relaxation didn't settle. A later comparison, with one spectrum each of MoSSe, WSSe, PtTe₂, phosphorene, arsenene and PbI₂ (such as that of Sakano et al.), was worse: their hole barriers were 0.38 eV off (0.73 for phosphorene), and a change of channel 0.41 eV, against 0.73 for predicting none. Beyond those, only the dichalcogenides of Mo and W, PtSe₂, InSe and GaSe were compared. The other properties, the metallic compounds and most of the other contacts weren't.", "properties": {"electron barrier": {"bar": "missed, with an error of 0.23 eV in a change of contact in spectra, against 0.20 for predicting no change, though it met the bar in devices and, over all the spectra, for a change of channel", "least_change_taken_as_resolved": "0.45 eV"}, "hole barrier": {"bar": "missed, with an error of 0.23 eV in a change of contact in spectra, against 0.20 for predicting no change, though it met the bar in devices and, over all the spectra, for a change of channel", "least_change_taken_as_resolved": "0.45 eV"}}, "failed": {"a barrier's change between two contacts, against spectra": "an error in a change of 0.23 eV, against a bar of 0.40 and 0.20 for predicting no change, though it beat that against devices"}}, "limits": "This is an ideal, clean and static contact to an undoped sheet, unlike a metal that is evaporated straight onto one. The free sheet's edges are moved rigidly, which leaves out the contact's screening of the gap and the mixing of their states. Barriers read from transistors can be far lower. Only pure Fe, Co and Ni have spin, and no charge density wave is looked for, though a contact's free top layer can relax into one. A thin slab's work function and the change in its vacuum level swing with its thickness, and the sheet can settle differently on each slab. Here the two slabs' changes are 0.04 eV apart (0.9% of the work function).", "caution": "Some of these results are doubtful; see the notes after them.", "definitions": "The electron barrier is the sheet's conduction edge less the Fermi level, and the hole barrier the Fermi level less its valence edge. The spacing is between the two facing planes of atoms. The work of separation parts the two without letting either relax.", "free_sheet": {"structure": "quintuple layer", "lattice_A": [4.372, 4.372], "ionisation_energy_eV": 5.577, "electron_affinity_eV": 5.139}, "values": {"electron_barrier_eV": -0.989, "hole_barrier_eV": 1.427, "work_function_of_slab_underside_eV": 4.213, "vacuum_level_change_on_adding_sheet_eV": 0.021, "rigid_work_of_separation_J_per_m2": 0.848, "spacing_between_outer_planes_A": 2.37}, "cells": [{"contact_thickness": "6 planes", "contact_strains": [0.0134, -0.007], "area_A2": 165.54, "weight": 0.5, "values": {"electron_barrier_eV": -1.014, "hole_barrier_eV": 1.452, "work_function_of_slab_underside_eV": 4.215, "vacuum_level_change_on_adding_sheet_eV": 0.003, "rigid_work_of_separation_J_per_m2": 0.878, "spacing_between_outer_planes_A": 2.349}, "largest_force_eV_per_A": 0.023, "structure_from_learned_potential": {"cell_A": [[-8.744, 0.0, 0.0], [-2.186, -18.932, 0.0], [0.0, 0.0, 31.246]], "symbols": ["Bi", "Bi", "Te", "Te", "Te", "Bi", "Bi", "Te", "Te", "Te", "Bi", "Bi", "Te", "Te", "Te", "Bi", "Bi", "Te", "Te", "Te", "Bi", "Bi", "Te", "Te", "Te", "Bi", "Bi", "Te", "Te", "Te", "Bi", "Bi", "Te", "Te", "Te", "Bi", "Bi", "Te", "Te", "Te", "Bi", "Bi", "Te", "Te", "Te", "Bi", "Bi", "Te", "Te", "Te", "Ag", "Ag", "Ag", "Ag", "Ag", "Ag", "Ag", "Ag", "Ag", "Ag", "Ag", "Ag", "Ag", "Ag", "Ag", "Ag", "Ag", "Ag", "Ag", "Ag", "Ag", "Ag", "Ag", "Ag", "Ag", "Ag", "Ag", "Ag", "Ag", "Ag", "Ag", "Ag", "Ag", "Ag", "Ag", "Ag", "Ag", "Ag", "Ag", "Ag", "Ag", "Ag", "Ag", "Ag", "Ag", "Ag", "Ag", "Ag", "Ag", "Ag", "Ag", "Ag", "Ag", "Ag", "Ag", "Ag", "Ag", "Ag", "Ag", "Ag", "Ag", "Ag", "Ag", "Ag", "Ag", "Ag", "Ag", "Ag", "Ag", "Ag", "Ag", "Ag", "Ag", "Ag", "Ag", "Ag", "Ag", "Ag", "Ag", "Ag", "Ag", "Ag", "Ag", "Ag"], "positions_A": [[-9.455, -16.936, 22.407], [-9.39, -14.475, 18.231], [-7.265, -15.682, 20.298], [-9.48, -16.909, 16.227], [-9.474, -14.483, 24.205], [-5.063, -16.95, 22.39], [-5.061, -14.427, 18.271], [-2.915, -15.704, 20.209], [-5.081, -16.88, 16.371], [-5.106, -14.496, 24.166], [-7.298, -13.217, 22.48], [-7.258, -10.704, 18.403], [-5.109, -11.954, 20.417], [-7.269, -13.127, 16.429], [-7.324, -10.711, 24.246], [-9.504, -9.451, 22.517], [-9.574, -6.868, 18.466], [-7.327, -8.163, 20.371], [-9.478, -9.395, 16.744], [-9.523, -6.861, 24.17], [-2.905, -13.226, 22.474], [-2.928, -10.665, 18.432], [-0.745, -11.975, 20.332], [-2.852, -13.111, 16.567], [-2.95, -10.718, 24.211], [-5.156, -9.439, 22.534], [-5.145, -6.897, 18.428], [-2.958, -8.159, 20.45], [-5.128, -9.413, 16.596], [-5.156, -6.852, 24.202], [-7.337, -5.61, 22.464], [-7.422, -3.056, 18.337], [-5.144, -4.316, 20.269], [-7.356, -5.654, 16.724], [-7.297, -3.012, 24.081], [-2.983, -5.596, 22.484], [-2.986, -3.072, 18.306], [-0.778, -4.307, 20.357], [-2.986, -5.663, 16.571], [-2.926, -3.003, 24.115], [-5.098, -1.771, 22.371], [-5.139, 0.76, 18.197], [-2.926, -0.493, 20.144], [-5.178, -1.832, 16.547], [-5.091, 0.726, 24.093], [-0.741, -1.753, 22.395], [-0.716, 0.733, 18.169], [1.46, -0.475, 20.229], [-0.8, -1.838, 16.388], [-0.71, 0.737, 24.135], [-7.765, -2.702, 14.16], [-3.866, -1.346, 14.111], [0.024, 0.005, 14.177], [-6.844, -5.402, 14.057], [-2.959, -4.051, 14.135], [-5.942, -8.108, 14.141], [-2.013, -6.784, 14.127], [-8.933, -12.175, 14.172], [-4.994, -10.846, 14.119], [-1.116, -9.481, 14.052], [-7.991, -14.901, 14.168], [-4.094, -13.539, 14.104], [-7.022, -17.583, 14.192], [-3.113, -16.223, 14.194], [-1.471, -2.027, 12.744], [-6.316, -0.668, 12.744], [-4.594, -18.256, 12.754], [-0.544, -4.73, 12.745], [-5.379, -3.378, 12.737], [-8.351, -7.443, 12.744], [-4.445, -6.092, 12.735], [-2.573, -11.507, 12.735], [-7.415, -10.154, 12.746], [-3.52, -8.792, 12.734], [-10.386, -14.209, 12.739], [-6.496, -12.859, 12.748], [-9.448, -16.91, 12.745], [-5.547, -15.558, 12.75], [-3.904, -1.352, 11.277], [-8.744, 0.0, 11.277], [-7.026, -17.579, 11.277], [-2.967, -4.057, 11.277], [-7.807, -2.704, 11.277], [-2.03, -6.761, 11.277], [-6.87, -5.409, 11.277], [-4.997, -10.818, 11.277], [-1.093, -9.466, 11.277], [-5.934, -8.114, 11.277], [-4.06, -13.523, 11.277], [-8.9, -12.17, 11.277], [-3.123, -16.227, 11.277], [-7.963, -14.875, 11.277], [-6.324, -0.676, 9.831], [-4.606, -18.256, 9.831], [-9.447, -16.903, 9.831], [-5.387, -3.381, 9.831], [-1.483, -2.028, 9.831], [-4.45, -6.085, 9.831], [-9.291, -4.733, 9.831], [-7.417, -10.142, 9.831], [-3.513, -8.79, 9.831], [-8.354, -7.437, 9.831], [-6.48, -12.846, 9.831], [-2.576, -11.494, 9.831], [-5.543, -15.551, 9.831], [-10.384, -14.199, 9.831], [-8.744, 0.0, 8.328], [-7.026, -17.579, 8.328], [-3.123, -16.227, 8.328], [-7.807, -2.704, 8.328], [-3.904, -1.352, 8.328], [-6.87, -5.409, 8.328], [-2.967, -4.057, 8.328], [-9.837, -9.466, 8.328], [-5.934, -8.114, 8.328], [-2.03, -6.761, 8.328], [-8.9, -12.17, 8.328], [-4.997, -10.818, 8.328], [-7.963, -14.875, 8.328], [-4.06, -13.523, 8.328], [-4.606, -18.256, 7.0], [-9.447, -16.903, 7.0], [-5.543, -15.551, 7.0], [-1.483, -2.028, 7.0], [-6.324, -0.676, 7.0], [-0.546, -4.733, 7.0], [-5.387, -3.381, 7.0], [-3.513, -8.79, 7.0], [-8.354, -7.437, 7.0], [-4.45, -6.085, 7.0], [-2.576, -11.494, 7.0], [-7.417, -10.142, 7.0], [-1.64, -14.199, 7.0], [-6.48, -12.846, 7.0]]}, "structure_after_dft": {"cell_A": [[-8.744, 0.0, 0.0], [-2.186, -18.932, 0.0], [0.0, 0.0, 31.246]], "symbols": ["Bi", "Bi", "Te", "Te", "Te", "Bi", "Bi", "Te", "Te", "Te", "Bi", "Bi", "Te", "Te", "Te", "Bi", "Bi", "Te", "Te", "Te", "Bi", "Bi", "Te", "Te", "Te", "Bi", "Bi", "Te", "Te", "Te", "Bi", "Bi", "Te", "Te", "Te", "Bi", "Bi", "Te", "Te", "Te", "Bi", "Bi", "Te", "Te", "Te", "Bi", "Bi", "Te", "Te", "Te", "Ag", "Ag", "Ag", "Ag", "Ag", "Ag", "Ag", "Ag", "Ag", "Ag", "Ag", "Ag", "Ag", "Ag", "Ag", "Ag", "Ag", "Ag", "Ag", "Ag", "Ag", "Ag", "Ag", "Ag", "Ag", "Ag", "Ag", "Ag", "Ag", "Ag", "Ag", "Ag", "Ag", "Ag", "Ag", "Ag", "Ag", "Ag", "Ag", "Ag", "Ag", "Ag", "Ag", "Ag", "Ag", "Ag", "Ag", "Ag", "Ag", "Ag", "Ag", "Ag", "Ag", "Ag", "Ag", "Ag", "Ag", "Ag", "Ag", "Ag", "Ag", "Ag", "Ag", "Ag", "Ag", "Ag", "Ag", "Ag", "Ag", "Ag", "Ag", "Ag", "Ag", "Ag", "Ag", "Ag", "Ag", "Ag", "Ag", "Ag", "Ag", "Ag", "Ag", "Ag"], "positions_A": [[-9.45, -16.912, 22.31], [-9.372, -14.482, 18.154], [-7.252, -15.667, 20.239], [-9.438, -16.918, 16.148], [-9.473, -14.463, 24.107], [-5.067, -16.916, 22.306], [-5.025, -14.448, 18.186], [-2.886, -15.682, 20.198], [-5.06, -16.897, 16.287], [-5.096, -14.474, 24.097], [-7.288, -13.207, 22.399], [-7.244, -10.7, 18.332], [-5.103, -11.954, 20.355], [-7.25, -13.125, 16.366], [-7.324, -10.705, 24.143], [-9.5, -9.445, 22.421], [-9.563, -6.845, 18.444], [-7.318, -8.16, 20.354], [-9.463, -9.366, 16.714], [-9.497, -6.85, 24.083], [-2.907, -13.206, 22.386], [-2.904, -10.676, 18.39], [-0.725, -11.96, 20.319], [-2.829, -13.099, 16.498], [-2.942, -10.706, 24.132], [-5.138, -9.438, 22.448], [-5.148, -6.86, 18.391], [-2.956, -8.153, 20.401], [-5.105, -9.39, 16.564], [-5.145, -6.859, 24.103], [-7.312, -5.596, 22.375], [-7.403, -3.028, 18.326], [-5.136, -4.31, 20.268], [-7.348, -5.621, 16.7], [-7.271, -2.99, 23.992], [-2.948, -5.589, 22.414], [-2.984, -3.026, 18.273], [-0.78, -4.291, 20.328], [-2.962, -5.635, 16.556], [-2.911, -2.992, 24.017], [-5.084, -1.738, 22.288], [-5.119, 0.76, 18.135], [-2.898, -0.472, 20.139], [-5.176, -1.827, 16.492], [-5.074, 0.757, 24.016], [-0.722, -1.733, 22.308], [-0.698, 0.754, 18.096], [1.467, -0.452, 20.198], [-0.771, -1.833, 16.357], [-0.704, 0.768, 24.032], [-7.774, -2.707, 14.148], [-3.851, -1.329, 14.094], [0.019, 0.012, 14.158], [-6.851, -5.401, 14.048], [-2.967, -4.044, 14.128], [-5.956, -8.111, 14.12], [-2.018, -6.781, 14.112], [-8.935, -12.17, 14.148], [-4.993, -10.845, 14.112], [-1.116, -9.48, 14.047], [-7.972, -14.897, 14.142], [-4.102, -13.541, 14.085], [-7.035, -17.584, 14.172], [-3.11, -16.212, 14.161], [-1.471, -2.029, 12.775], [-6.321, -0.67, 12.776], [-4.595, -18.254, 12.773], [-0.55, -4.725, 12.777], [-5.377, -3.375, 12.773], [-8.355, -7.441, 12.769], [-4.448, -6.09, 12.767], [-2.58, -11.502, 12.763], [-7.418, -10.151, 12.769], [-3.523, -8.786, 12.769], [-10.384, -14.208, 12.767], [-6.492, -12.847, 12.776], [-9.447, -16.908, 12.768], [-5.553, -15.557, 12.768], [-3.904, -1.352, 11.302], [-8.744, 0.0, 11.302], [-7.026, -17.579, 11.302], [-2.967, -4.057, 11.302], [-7.807, -2.704, 11.302], [-2.03, -6.761, 11.302], [-6.87, -5.409, 11.302], [-4.997, -10.818, 11.302], [-1.093, -9.466, 11.302], [-5.934, -8.114, 11.302], [-4.06, -13.523, 11.302], [-8.9, -12.17, 11.302], [-3.123, -16.227, 11.302], [-7.963, -14.875, 11.302], [-6.324, -0.676, 9.891], [-4.606, -18.256, 9.891], [-9.447, -16.903, 9.891], [-5.387, -3.381, 9.891], [-1.483, -2.028, 9.891], [-4.45, -6.085, 9.891], [-9.291, -4.733, 9.891], [-7.417, -10.142, 9.891], [-3.513, -8.79, 9.891], [-8.354, -7.437, 9.891], [-6.48, -12.846, 9.891], [-2.576, -11.494, 9.891], [-5.543, -15.551, 9.891], [-10.384, -14.199, 9.891], [-8.744, 0.0, 8.397], [-7.026, -17.579, 8.397], [-3.123, -16.227, 8.397], [-7.807, -2.704, 8.397], [-3.904, -1.352, 8.397], [-6.87, -5.409, 8.397], [-2.967, -4.057, 8.397], [-9.837, -9.466, 8.397], [-5.934, -8.114, 8.397], [-2.03, -6.761, 8.397], [-8.9, -12.17, 8.397], [-4.997, -10.818, 8.397], [-7.963, -14.875, 8.397], [-4.06, -13.523, 8.397], [-4.606, -18.256, 7.092], [-9.447, -16.903, 7.092], [-5.543, -15.551, 7.092], [-1.483, -2.028, 7.092], [-6.324, -0.676, 7.092], [-0.546, -4.733, 7.092], [-5.387, -3.381, 7.092], [-3.513, -8.79, 7.092], [-8.354, -7.437, 7.092], [-4.45, -6.085, 7.092], [-2.576, -11.494, 7.092], [-7.417, -10.142, 7.092], [-1.64, -14.199, 7.092], [-6.48, -12.846, 7.092]]}}, {"contact_thickness": "7 planes", "contact_strains": [0.0134, -0.007], "area_A2": 165.54, "weight": 0.5, "values": {"electron_barrier_eV": -0.965, "hole_barrier_eV": 1.402, "work_function_of_slab_underside_eV": 4.21, "vacuum_level_change_on_adding_sheet_eV": 0.039, "rigid_work_of_separation_J_per_m2": 0.819, "spacing_between_outer_planes_A": 2.39}, "largest_force_eV_per_A": 0.023, "structure_from_learned_potential": {"cell_A": [[-8.744, 0.0, 0.0], [-2.186, -18.932, 0.0], [0.0, 0.0, 32.691]], "symbols": ["Bi", "Bi", "Te", "Te", "Te", "Bi", "Bi", "Te", "Te", "Te", "Bi", "Bi", "Te", "Te", "Te", "Bi", "Bi", "Te", "Te", "Te", "Bi", "Bi", "Te", "Te", "Te", "Bi", "Bi", "Te", "Te", "Te", "Bi", "Bi", "Te", "Te", "Te", "Bi", "Bi", "Te", "Te", "Te", "Bi", "Bi", "Te", "Te", "Te", "Bi", "Bi", "Te", "Te", "Te", "Ag", "Ag", "Ag", "Ag", "Ag", "Ag", "Ag", "Ag", "Ag", "Ag", "Ag", "Ag", "Ag", "Ag", "Ag", "Ag", "Ag", "Ag", "Ag", "Ag", "Ag", "Ag", "Ag", "Ag", "Ag", "Ag", "Ag", "Ag", "Ag", "Ag", "Ag", "Ag", "Ag", "Ag", "Ag", "Ag", "Ag", "Ag", "Ag", "Ag", "Ag", "Ag", "Ag", "Ag", "Ag", "Ag", "Ag", "Ag", "Ag", "Ag", "Ag", "Ag", "Ag", "Ag", "Ag", "Ag", "Ag", "Ag", "Ag", "Ag", "Ag", "Ag", "Ag", "Ag", "Ag", "Ag", "Ag", "Ag", "Ag", "Ag", "Ag", "Ag", "Ag", "Ag", "Ag", "Ag", "Ag", "Ag", "Ag", "Ag", "Ag", "Ag", "Ag", "Ag", "Ag", "Ag", "Ag", "Ag", "Ag", "Ag", "Ag", "Ag", "Ag", "Ag", "Ag", "Ag", "Ag", "Ag"], "positions_A": [[-9.439, -16.978, 23.852], [-9.373, -14.516, 19.679], [-7.247, -15.728, 21.744], [-9.466, -16.948, 17.671], [-9.461, -14.528, 25.653], [-5.048, -16.988, 23.842], [-5.046, -14.469, 19.715], [-2.899, -15.744, 21.659], [-5.065, -16.92, 17.817], [-5.092, -14.536, 25.62], [-7.282, -13.264, 23.927], [-7.248, -10.743, 19.852], [-5.096, -11.995, 21.86], [-7.258, -13.166, 17.877], [-7.311, -10.758, 25.691], [-9.491, -9.494, 23.967], [-9.559, -6.912, 19.914], [-7.311, -8.203, 21.823], [-9.464, -9.439, 18.19], [-9.51, -6.905, 25.618], [-2.892, -13.271, 23.922], [-2.915, -10.708, 19.878], [-0.731, -12.019, 21.78], [-2.84, -13.154, 18.012], [-2.934, -10.766, 25.66], [-5.141, -9.486, 23.981], [-5.13, -6.935, 19.882], [-2.944, -8.2, 21.896], [-5.115, -9.448, 18.047], [-5.142, -6.898, 25.648], [-7.322, -5.652, 23.913], [-7.411, -3.099, 19.778], [-5.135, -4.356, 21.721], [-7.339, -5.699, 18.171], [-7.282, -3.048, 25.523], [-2.967, -5.642, 23.927], [-2.972, -3.111, 19.757], [-0.766, -4.352, 21.804], [-2.971, -5.702, 18.024], [-2.91, -3.043, 25.556], [-5.083, -1.808, 23.817], [-5.128, 0.715, 19.641], [-2.912, -0.528, 21.589], [-5.161, -1.878, 17.992], [-5.074, 0.687, 25.542], [-0.729, -1.793, 23.836], [-0.702, 0.695, 19.617], [1.474, -0.515, 21.669], [-0.785, -1.877, 17.833], [-0.694, 0.694, 25.58], [-7.767, -2.706, 15.603], [-3.869, -1.349, 15.559], [0.02, -0.001, 15.632], [-6.852, -5.403, 15.502], [-2.961, -4.057, 15.589], [-5.942, -8.11, 15.593], [-2.013, -6.785, 15.569], [-8.93, -12.177, 15.624], [-4.996, -10.847, 15.56], [-1.117, -9.482, 15.498], [-7.995, -14.906, 15.613], [-4.096, -13.538, 15.548], [-7.028, -17.586, 15.642], [-3.112, -16.224, 15.641], [-1.477, -2.03, 14.188], [-6.319, -0.669, 14.186], [-4.597, -18.258, 14.2], [-0.548, -4.732, 14.185], [-5.383, -3.381, 14.179], [-8.35, -7.444, 14.183], [-4.448, -6.094, 14.18], [-2.574, -11.507, 14.177], [-7.416, -10.154, 14.187], [-3.521, -8.794, 14.178], [-10.385, -14.206, 14.182], [-6.496, -12.858, 14.188], [-9.454, -16.911, 14.188], [-5.551, -15.56, 14.192], [-3.904, -1.352, 12.731], [-8.744, 0.0, 12.731], [-7.026, -17.579, 12.731], [-2.967, -4.057, 12.731], [-7.807, -2.704, 12.731], [-2.03, -6.761, 12.731], [-6.87, -5.409, 12.731], [-4.997, -10.818, 12.731], [-1.093, -9.466, 12.731], [-5.934, -8.114, 12.731], [-4.06, -13.523, 12.731], [-8.9, -12.17, 12.731], [-3.123, -16.227, 12.731], [-7.963, -14.875, 12.731], [-6.324, -0.676, 11.258], [-4.606, -18.256, 11.258], [-9.447, -16.903, 11.258], [-5.387, -3.381, 11.258], [-1.483, -2.028, 11.258], [-4.45, -6.085, 11.258], [-9.291, -4.733, 11.258], [-7.417, -10.142, 11.258], [-3.513, -8.79, 11.258], [-8.354, -7.437, 11.258], [-6.48, -12.846, 11.258], [-2.576, -11.494, 11.258], [-5.543, -15.551, 11.258], [-10.384, -14.199, 11.258], [-8.744, 0.0, 9.84], [-7.026, -17.579, 9.84], [-3.123, -16.227, 9.84], [-7.807, -2.704, 9.84], [-3.904, -1.352, 9.84], [-6.87, -5.409, 9.84], [-2.967, -4.057, 9.84], [-9.837, -9.466, 9.84], [-5.934, -8.114, 9.84], [-2.03, -6.761, 9.84], [-8.9, -12.17, 9.84], [-4.997, -10.818, 9.84], [-7.963, -14.875, 9.84], [-4.06, -13.523, 9.84], [-4.606, -18.256, 8.311], [-9.447, -16.903, 8.311], [-5.543, -15.551, 8.311], [-1.483, -2.028, 8.311], [-6.324, -0.676, 8.311], [-0.546, -4.733, 8.311], [-5.387, -3.381, 8.311], [-3.513, -8.79, 8.311], [-8.354, -7.437, 8.311], [-4.45, -6.085, 8.311], [-2.576, -11.494, 8.311], [-7.417, -10.142, 8.311], [-1.64, -14.199, 8.311], [-6.48, -12.846, 8.311], [-7.026, -17.579, 7.0], [-3.123, -16.227, 7.0], [-7.963, -14.875, 7.0], [-3.904, -1.352, 7.0], [-8.744, 0.0, 7.0], [-2.967, -4.057, 7.0], [-7.807, -2.704, 7.0], [-5.934, -8.114, 7.0], [-2.03, -6.761, 7.0], [-6.87, -5.409, 7.0], [-4.997, -10.818, 7.0], [-9.837, -9.466, 7.0], [-4.06, -13.523, 7.0], [-8.9, -12.17, 7.0]]}, "structure_after_dft": {"cell_A": [[-8.744, 0.0, 0.0], [-2.186, -18.932, 0.0], [0.0, 0.0, 32.691]], "symbols": ["Bi", "Bi", "Te", "Te", "Te", "Bi", "Bi", "Te", "Te", "Te", "Bi", "Bi", "Te", "Te", "Te", "Bi", "Bi", "Te", "Te", "Te", "Bi", "Bi", "Te", "Te", "Te", "Bi", "Bi", "Te", "Te", "Te", "Bi", "Bi", "Te", "Te", "Te", "Bi", "Bi", "Te", "Te", "Te", "Bi", "Bi", "Te", "Te", "Te", "Bi", "Bi", "Te", "Te", "Te", "Ag", "Ag", "Ag", "Ag", "Ag", "Ag", "Ag", "Ag", "Ag", "Ag", "Ag", "Ag", "Ag", "Ag", "Ag", "Ag", "Ag", "Ag", "Ag", "Ag", "Ag", "Ag", "Ag", "Ag", "Ag", "Ag", "Ag", "Ag", "Ag", "Ag", "Ag", "Ag", "Ag", "Ag", "Ag", "Ag", "Ag", "Ag", "Ag", "Ag", "Ag", "Ag", "Ag", "Ag", "Ag", "Ag", "Ag", "Ag", "Ag", "Ag", "Ag", "Ag", "Ag", "Ag", "Ag", "Ag", "Ag", "Ag", "Ag", "Ag", "Ag", "Ag", "Ag", "Ag", "Ag", "Ag", "Ag", "Ag", "Ag", "Ag", "Ag", "Ag", "Ag", "Ag", "Ag", "Ag", "Ag", "Ag", "Ag", "Ag", "Ag", "Ag", "Ag", "Ag", "Ag", "Ag", "Ag", "Ag", "Ag", "Ag", "Ag", "Ag", "Ag", "Ag", "Ag", "Ag", "Ag", "Ag"], "positions_A": [[-9.455, -16.962, 23.81], [-9.386, -14.522, 19.649], [-7.257, -15.718, 21.742], [-9.45, -16.964, 17.665], [-9.464, -14.506, 25.597], [-5.071, -16.967, 23.799], [-5.047, -14.496, 19.674], [-2.891, -15.728, 21.7], [-5.069, -16.946, 17.783], [-5.09, -14.514, 25.58], [-7.282, -13.249, 23.884], [-7.239, -10.739, 19.812], [-5.095, -11.999, 21.844], [-7.264, -13.174, 17.859], [-7.308, -10.737, 25.623], [-9.486, -9.477, 23.897], [-9.546, -6.894, 19.904], [-7.306, -8.196, 21.832], [-9.46, -9.418, 18.179], [-9.491, -6.886, 25.565], [-2.899, -13.249, 23.869], [-2.905, -10.722, 19.858], [-0.72, -11.998, 21.805], [-2.848, -13.16, 17.989], [-2.926, -10.737, 25.608], [-5.125, -9.475, 23.922], [-5.127, -6.902, 19.857], [-2.944, -8.194, 21.88], [-5.106, -9.429, 18.033], [-5.134, -6.891, 25.581], [-7.309, -5.628, 23.856], [-7.389, -3.072, 19.791], [-5.128, -4.351, 21.75], [-7.337, -5.668, 18.162], [-7.278, -3.04, 25.492], [-2.944, -5.628, 23.888], [-2.971, -3.067, 19.744], [-0.768, -4.333, 21.804], [-2.951, -5.668, 18.022], [-2.915, -3.041, 25.512], [-5.089, -1.785, 23.783], [-5.121, 0.716, 19.625], [-2.906, -0.524, 21.646], [-5.161, -1.865, 17.966], [-5.078, 0.705, 25.512], [-0.728, -1.783, 23.805], [-0.704, 0.711, 19.592], [1.463, -0.503, 21.693], [-0.761, -1.866, 17.84], [-0.706, 0.713, 25.532], [-7.775, -2.707, 15.584], [-3.851, -1.33, 15.539], [0.018, 0.01, 15.598], [-6.845, -5.402, 15.492], [-2.96, -4.046, 15.57], [-5.945, -8.111, 15.563], [-2.018, -6.786, 15.547], [-8.924, -12.174, 15.584], [-5.001, -10.854, 15.549], [-1.112, -9.483, 15.486], [-7.979, -14.898, 15.58], [-4.104, -13.544, 15.531], [-7.035, -17.582, 15.608], [-3.115, -16.218, 15.602], [-1.472, -2.028, 14.186], [-6.32, -0.67, 14.191], [-4.596, -18.253, 14.187], [-0.547, -4.727, 14.192], [-5.377, -3.374, 14.187], [-8.352, -7.442, 14.186], [-4.444, -6.089, 14.181], [-2.577, -11.506, 14.18], [-7.418, -10.151, 14.185], [-3.522, -8.79, 14.183], [-10.386, -14.208, 14.186], [-6.49, -12.85, 14.186], [-9.448, -16.907, 14.183], [-5.551, -15.558, 14.182], [-3.904, -1.352, 12.737], [-8.744, 0.0, 12.737], [-7.026, -17.579, 12.737], [-2.967, -4.057, 12.737], [-7.807, -2.704, 12.737], [-2.03, -6.761, 12.737], [-6.87, -5.409, 12.737], [-4.997, -10.818, 12.737], [-1.093, -9.466, 12.737], [-5.934, -8.114, 12.737], [-4.06, -13.523, 12.737], [-8.9, -12.17, 12.737], [-3.123, -16.227, 12.737], [-7.963, -14.875, 12.737], [-6.324, -0.676, 11.273], [-4.606, -18.256, 11.273], [-9.447, -16.903, 11.273], [-5.387, -3.381, 11.273], [-1.483, -2.028, 11.273], [-4.45, -6.085, 11.273], [-9.291, -4.733, 11.273], [-7.417, -10.142, 11.273], [-3.513, -8.79, 11.273], [-8.354, -7.437, 11.273], [-6.48, -12.846, 11.273], [-2.576, -11.494, 11.273], [-5.543, -15.551, 11.273], [-10.384, -14.199, 11.273], [-8.744, 0.0, 9.862], [-7.026, -17.579, 9.862], [-3.123, -16.227, 9.862], [-7.807, -2.704, 9.862], [-3.904, -1.352, 9.862], [-6.87, -5.409, 9.862], [-2.967, -4.057, 9.862], [-9.837, -9.466, 9.862], [-5.934, -8.114, 9.862], [-2.03, -6.761, 9.862], [-8.9, -12.17, 9.862], [-4.997, -10.818, 9.862], [-7.963, -14.875, 9.862], [-4.06, -13.523, 9.862], [-4.606, -18.256, 8.35], [-9.447, -16.903, 8.35], [-5.543, -15.551, 8.35], [-1.483, -2.028, 8.35], [-6.324, -0.676, 8.35], [-0.546, -4.733, 8.35], [-5.387, -3.381, 8.35], [-3.513, -8.79, 8.35], [-8.354, -7.437, 8.35], [-4.45, -6.085, 8.35], [-2.576, -11.494, 8.35], [-7.417, -10.142, 8.35], [-1.64, -14.199, 8.35], [-6.48, -12.846, 8.35], [-7.026, -17.579, 7.046], [-3.123, -16.227, 7.046], [-7.963, -14.875, 7.046], [-3.904, -1.352, 7.046], [-8.744, 0.0, 7.046], [-2.967, -4.057, 7.046], [-7.807, -2.704, 7.046], [-5.934, -8.114, 7.046], [-2.03, -6.761, 7.046], [-6.87, -5.409, 7.046], [-4.997, -10.818, 7.046], [-9.837, -9.466, 7.046], [-4.06, -13.523, 7.046], [-8.9, -12.17, 7.046]]}}], "notes_on_the_results": {"notes": ["in the first cell, the atoms of the sheet's lowest plane lie from 2.03 to 2.59 Å over the contact's top plane, and the barriers are means over places that differ by up to 0.09 eV", "in the second cell, the atoms of the sheet's lowest plane lie from 2.11 to 2.62 Å over the contact's top plane, and the barriers are means over places that differ by up to 0.10 eV", "in the slab's own method the sheet's conduction edge lies at −0.20 eV from the Fermi level, so with 0.1 eV of smearing electrons enter that band and hold the Fermi level there; the electron barrier uses HSE06's edge with its spin–orbit shift, which lies at −0.79 eV from that one", "a negative electron barrier means that there is none, and its size is overstated, by up to 0.79 eV, since in the slab's own method, which has no spin–orbit coupling, that band begins to fill so much later", "some of the sheet's atoms lie about a bond's length from the contact's, so mixed states may lie in its gap"]}, "run_times": ["starting structure from the learned potential PET-MAD, 2 runs (134 to 148 atoms): 89 to 165 s each on 16 vCPUs (AMD EPYC).", "r²SCAN+rVV10 relaxation in our DFT code, 2 runs (134 to 148 atoms): 1,591 to 1,691 s each on 60 vCPUs (AMD EPYC, Intel Xeon).", "r²SCAN+rVV10 single point in our DFT code, 2 runs (134 to 148 atoms): 535 to 555 s each on 60 vCPUs (AMD EPYC, Intel Xeon).", "r²SCAN+rVV10 single points on the whole and its two parts in our DFT code, 2 runs (134 to 148 atoms): 429 to 598 s each on 60 vCPUs (AMD EPYC, Intel Xeon).", "single point in r²SCAN+rVV10, in our DFT code, 2 runs (84 to 98 atoms): 86 to 107 s each on 16 vCPUs (AMD EPYC).", "HSE06 run on the free sheet of Bi₂Te₃ for its spin–orbit shifts, without the coupling, started from r²SCAN, in our DFT code (5 atoms): 61 s on 16 vCPUs (Intel Xeon).", "HSE06 run on the free sheet of Bi₂Te₃ for its spin–orbit shifts, with the coupling, started from r²SCAN, in our DFT code (5 atoms): 1,877 s on 16 vCPUs (Intel Xeon)."]}